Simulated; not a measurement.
{"formula": "BaSr2Y6O12", "space_group": "P-6", "property": "surface energy and band edges", "of": {"face": "(2 1 -3 0)", "terminations": ["Sr (out of SrYO2), with O at 0.77 Å, 2 O (out of SrYO2) at 1.06 Å, Y at 1.22 Å, O at 1.35 Å, YO at 2.12 Å, BaY (out of BaYO) at 2.31 Å and O at 3.03 Å beneath it as cut", "O (out of BaYO), with O at 0.82 Å, SrY (out of SrYO2) at 1.22 Å, O at 1.98 Å, YO2 (out of SrYO2) at 2.31 Å and YO at 2.43 Å beneath it as cut"]}, "method": {"name": "r²SCAN on a slab", "program": "dft"}, "notes": ["The cut isn't flat, but goes round some atoms.", "The cut breaks 8.5 Ba–O (2.79 to 3.05 Å), 6.4 Sr–O (2.54 to 2.58 Å) and 6.4 Y–O (2.23 to 2.31 Å) bonds per nm², besides 2.1 Sr–O (3.21 Å) contacts, for the two new faces together.", "The slab's two sides differ, so its energy and stress are their means, and any pair of numbers is in the order of the terminations.", "The slab is bare and stoichiometric. A learned potential (PET-OMat) chose its cut.", "The remaining notes are on the crystal's structure and ground state.", "The gap in r²SCAN is typically 20 to 30% too narrow, by our tests."], "caution": "Some of these results are doubtful; see the notes after them.", "structure": {"cell": {"a": 10.29, "c": 3.437}, "sites": [["Ba", "1a", 0, 0, 0], ["Sr", "1c", "1/3", "2/3", 0], ["Sr", "1f", "2/3", "1/3", 0.5], ["Y", "3j", 0.3481, 0.0016, 0], ["Y", "3k", 0.0022, 0.6552, 0.5], ["O", "3j", 0.1153, 0.806, 0], ["O", "3j", 0.5219, 0.3932, 0], ["O", "3k", 0.1232, 0.5197, 0.5], ["O", "3k", 0.2798, 0.1011, 0.5]], "relaxed_in": "r²SCAN", "starting_structure": "a calculated one from the Materials Project", "slab": {"atoms": 126, "thickness_A": 20.2, "surface_cell": {"a": 3.44, "b": 27.22, "gamma": 90.0}}}, "values": {"mean_surface_energy_J_per_m2": null, "ionisation_energy_eV": null, "electron_affinity_eV": null}, "ground_state": {"method": "r²SCAN", "program": "dft", "energy_above_hull_meV_per_atom": 16, "magnetic_order": "none"}, "notes_on_the_results": {"notes": ["As cut, the slab has an electric field inside, from a polar cut or from charge that passes between its sides, and it wasn't relaxed. Another termination of this face needn't have one. Such a field tilts a slab's levels, and makes its energy depend on its thickness. So its figures are unreliable, and none is given as a value."], "on_the_method": {"known_error": "None applies, since it gives no value."}}, "run_times": {"this_property": ["The learned potential PET-OMat, first guess at the structure, which DFT may not use (21 atoms): 13 s on 4 vCPUs (AMD EPYC).", "The learned potential PET-OMat, screening and relaxations of candidate slabs, 4 runs (at most 128 atoms): from 86 s (1 face) to 4.2 min (10 faces) on 16 vCPUs, summing to 11 min.", "r²SCAN single point, 19 runs: from 16 s (42 atoms, 30 k-points) to 20 min (126 atoms, 32 k-points, cell with vacuum) on 16 vCPUs, summing to 89 min.", "r²SCAN single point, 4 runs: from 18 s (21 atoms, 36 k-points) to 86 s (42 atoms, 8 k-points, cell with vacuum) on 4 vCPUs (Intel Xeon), summing to 3.0 min.", "r²SCAN relaxation in a fixed cell, 4 runs (cell with vacuum): from 22 s (42 atoms, 10 k-points, 6 steps) to 2.5 min (126 atoms, 3 k-points, 7 steps) on 16 vCPUs, summing to 7.2 min.", "r²SCAN single point with band energies, 2 runs (cell with vacuum): 1.8 min (63 atoms, 12 k-points, bands at 23 k-points) and 3.7 min (126 atoms, 6 k-points, bands at 17 k-points) on 16 vCPUs.", "r²SCAN single point with band energies (21 atoms, 24 k-points, bands at 1 k-point): 15 s on 4 vCPUs (Intel Xeon).", "HSE06 single point, 3 runs: from 69 s (21 atoms, 24 k-points) to 2.1 min (42 atoms, 8 k-points, cell with vacuum) on 16 vCPUs, summing to 4.8 min.", "Together these used 31 vCPU-hours.", "These runs were for 7 cuts of its faces together."]}}